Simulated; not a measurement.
{"material": "amorphous SiO₂/largely crystalline HfO₂ with an oxide layer of 75% Sr and 25% Lu", "family": "dipole layers between amorphous silica and largely crystalline hafnia", "design": {"dopant": "Sr", "codopant": "Lu", "share": 25}, "added_cations_1e14_per_cm2": {"Lu": 1.81, "Sr": 5.44}, "method": "Learned potentials made this structure. NEP89 quenched the two films, and PET-MAD relaxed them, and then, with every mass set to 25 u, melted the middle of the stack at 5000 K, held it at 3200 K for 4.5 ps, cooled it to 1400 K in 9 ps and then to 100 K, and relaxed it. r²SCAN at 500 eV (PAW, Γ point, dipole correction) then relaxed it for up to 12 steps, towards 0.12 eV/Å. Atoms tagged 0 stayed where the potentials put them, and those tagged 2 moved as one body. The undoped stacks' and crystalline oxides' values were calculated beforehand in the DFT code, with the same PAW files. A threshold shift is the vacuum step of a blank, which is the same stack with a layer of HfO₂, less this stack's.", "check_against_measurements": "This method missed its check: for six elements, differences between mean shifts were 0.32 V off, where 0.25 was allowed and predicting no change gives 0.44. That supports a large change's direction, and not its size. The other quantities are unchecked. No measured shift was compared for Lu. Measured with Sr alone, in other stacks: the most negative of five caps of unknown dose (Kirsch et al., Applied Physics Letters, 2008), whose shifts were 0.25 to 0.6 V in size (Sivasubramani et al., VLSI Symposium 2007).", "limits": "There is no silicon channel, gate metal or fixed charge, and the layer was put at the interface by hand. The potentials have no explicit long-range electrostatics. PET-MAD's energies favour large dipoles more than r²SCAN's do, so it probably exaggerates differences between layers. The slab's free faces can set its gap. The melt's height is fixed by an assumed volume for each oxide, which the added thickness mostly repeats.", "note": "This is one small glass. Its step scatters from glass to glass by 0.6 to 1.2 V, depending on the layer, so only the mean of many is a prediction. A state's shares are as the DFT code divides it among the atoms, and another division would give other shares.", "zero_of_the_shifts": "The blank only adds HfO₂ to HfO₂, which should shift nothing, yet its vacuum step lies 0.26 ± 0.05 V from that of the stack with no layer, for an unknown cause. So the zero of these shifts is unsure by about that much, and those from the blank were mostly more negative than the measured ones.", "threshold_shift_of_all_cells_V": {"mean": -1.041, "standard_error": 0.085, "cells": 128, "mean_from_the_stack_with_no_layer": -0.776}, "r2SCAN": {"vacuum_step_hafnia_less_silica_eV": -0.268, "slab_gap_eV": 2.841, "highest_filled_state_shares": {"Si": 0.02, "O": 0.92, "Hf": 0.0, "Lu": 0.04, "Sr": 0.02}, "lowest_empty_state_shares": {"Si": 0.38, "O": 0.56, "Hf": 0.0, "Lu": 0.0, "Sr": 0.06}, "threshold_shift_V": -1.332, "largest_force_left_eV_per_angstrom": 0.079, "dopants": {"Lu": {"effective_coordination_number": 5.82, "oxygen_bond_angstrom": 2.231, "share_of_its_oxygens_on_Si": 0.75, "share_of_its_oxygens_on_Hf": 0.33}, "Sr": {"effective_coordination_number": 5.07, "oxygen_bond_angstrom": 2.547, "share_of_its_oxygens_on_Si": 0.78, "share_of_its_oxygens_on_Hf": 0.3}}, "Si_O_Si_bridges": 37, "oxygens_on_one_Si": 22, "O_O_bonds": 0}, "structure_from_the_learned_potentials": {"cell_angstrom": [10.5, 10.5, 29.0], "elements": "Si Si Si Si O Si O O O O O O O O Si O Si O O O O Si Si O Si O Si Si O Si O Si O O Si O O Si Si O Si O O O Si O Si O O O O O O O O Si O O O Si O O O O O O Si O O O Si O O O O Hf Hf Hf O O Hf O Hf O Hf O O Hf O O Hf Hf O O Hf Hf O O Hf Hf O O O O Hf O O Hf O Hf O O Hf O O O O O O O Hf O O O O Hf Hf O O O O O Hf Hf O O O O O O O O Hf Hf O Lu O Sr O O O Sr Sr O Sr O O O Sr Sr Lu", "tags": "10110101010010101001100110010000001010010001110011011111001011010101111012222222211112211112212111111122111221212121221211121121221112221212222211111111111111111", "positions_angstrom": [[6.207, 0.081, 16.388], [0.029, 0.477, 6.166], [2.57, 1.9, 16.804], [1.9, 0.476, 9.854], [0.359, 4.674, 5.527], [0.343, 6.276, 11.299], [9.82, 3.483, 7.549], [2.816, 0.7, 17.959], [0.684, 6.24, 7.737], [4.825, 9.734, 16.351], [0.181, 1.954, 5.515], [3.672, 9.9, 7.818], [10.256, 7.348, 10.167], [10.15, 7.222, 5.538], [4.528, 3.894, 9.462], [7.643, 7.976, 5.616], [10.285, 6.136, 9.035], [6.54, 6.491, 7.414], [8.519, 3.264, 5.246], [5.867, 10.3, 9.213], [2.587, 5.755, 18.202], [5.299, 6.483, 8.426], [2.772, 0.63, 7.217], [1.924, 4.037, 12.335], [6.98, 9.867, 10.279], [7.267, 3.893, 7.468], [9.726, 9.904, 8.687], [2.761, 5.044, 11.429], [4.418, 3.445, 7.917], [9.18, 8.419, 6.042], [9.658, 9.838, 5.367], [4.358, 3.107, 6.347], [4.987, 6.878, 5.335], [2.139, 1.494, 8.445], [2.803, 5.655, 16.132], [1.559, 10.446, 6.374], [5.146, 6.862, 13.979], [0.732, 6.16, 6.106], [6.57, 6.749, 5.826], [4.947, 7.922, 9.226], [3.713, 6.039, 5.998], [9.44, 8.628, 7.661], [3.912, 6.239, 7.602], [5.198, 2.912, 10.482], [4.433, 9.48, 9.142], [3.043, 5.223, 14.438], [8.556, 4.02, 8.423], [9.779, 0.637, 7.611], [2.582, 3.137, 17.976], [5.561, 4.202, 13.843], [2.232, 6.563, 5.605], [1.543, 1.233, 11.181], [5.527, 5.298, 9.49], [6.484, 9.302, 11.612], [8.4, 3.326, 9.861], [1.71, 8.217, 15.135], [7.074, 5.351, 5.175], [8.817, 5.601, 8.746], [9.929, 5.663, 12.427], [9.993, 3.36, 5.938], [0.451, 5.076, 10.098], [3.281, 9.961, 10.226], [3.708, 4.437, 5.65], [0.666, 9.941, 9.426], [3.584, 1.677, 6.258], [1.958, 6.533, 11.538], [7.146, 3.866, 5.844], [3.084, 4.508, 9.936], [4.204, 5.506, 12.06], [8.477, 10.044, 9.756], [4.513, 5.42, 13.697], [5.812, 2.971, 5.613], [9.645, 3.125, 18.015], [0.779, 6.667, 23.772], [7.782, 6.667, 23.765], [4.282, 0.048, 22.294], [6.031, 2.713, 23.395], [7.781, 0.05, 22.296], [6.031, 4.183, 22.002], [9.534, 6.712, 21.809], [9.53, 2.712, 23.401], [7.468, 9.556, 16.425], [4.288, 9.585, 18.46], [7.794, 2.851, 19.708], [0.64, 9.467, 18.198], [6.032, 6.711, 21.809], [9.532, 4.184, 22.011], [4.326, 4.465, 18.563], [2.554, 8.643, 18.328], [4.305, 5.616, 20.196], [7.868, 9.536, 18.514], [7.782, 5.298, 22.292], [7.777, 3.86, 23.822], [0.714, 8.104, 19.842], [0.782, 5.3, 22.297], [7.823, 4.347, 18.228], [5.85, 3.182, 18.064], [7.825, 8.117, 20.026], [0.734, 4.448, 18.336], [2.517, 1.766, 19.752], [3.734, 2.11, 15.732], [7.756, 0.358, 20.136], [2.528, 1.464, 21.812], [2.53, 9.436, 22.011], [9.594, 1.755, 19.626], [0.864, 0.359, 20.014], [4.313, 0.345, 20.099], [0.779, 0.05, 22.298], [6.033, 1.46, 21.812], [6.084, 7.019, 19.785], [2.528, 6.714, 21.814], [9.518, 5.619, 18.14], [4.281, 5.299, 22.293], [6.094, 5.74, 18.215], [4.283, 6.665, 23.767], [6.142, 0.539, 18.05], [9.53, 9.435, 22.006], [4.282, 3.858, 23.82], [4.246, 2.893, 19.967], [6.032, 9.432, 22.005], [6.037, 1.809, 19.677], [9.506, 0.4, 18.126], [7.798, 5.571, 20.154], [0.781, 1.418, 23.772], [6.041, 8.467, 18.325], [9.502, 6.936, 19.695], [2.531, 2.712, 23.398], [0.839, 2.922, 19.831], [7.78, 9.109, 23.822], [0.778, 9.11, 23.823], [2.9, 7.285, 15.981], [0.78, 5.573, 20.098], [2.508, 7.116, 19.734], [2.53, 7.963, 23.399], [4.282, 9.107, 23.822], [0.781, 3.86, 23.825], [0.826, 7.069, 14.441], [7.781, 1.418, 23.771], [4.29, 8.11, 19.988], [4.28, 1.416, 23.767], [2.531, 4.185, 22.009], [9.531, 1.463, 21.815], [6.032, 7.961, 23.395], [9.53, 7.962, 23.395], [2.413, 9.241, 14.058], [0.739, 4.926, 14.067], [10.36, 2.933, 13.81], [9.24, 2.043, 15.779], [9.447, 8.333, 18.124], [0.936, 9.111, 16.274], [1.342, 4.874, 16.27], [3.934, 8.334, 12.481], [6.758, 4.254, 11.52], [4.266, 4.967, 16.524], [1.958, 1.365, 13.805], [6.578, 1.334, 15.475], [7.639, 4.022, 16.289], [1.156, 1.684, 16.13], [10.392, 3.0, 11.341], [5.894, 7.362, 16.151], [5.678, 3.232, 15.755]]}, "structure_after_r2SCAN": {"cell_angstrom": [10.5, 10.5, 29.0], "elements": "Si Si Si Si O Si O O O O O O O O Si O Si O O O O Si Si O Si O Si Si O Si O Si O O Si O O Si Si O Si O O O Si O Si O O O O O O O O Si O O O Si O O O O O O Si O O O Si O O O O Hf Hf Hf O O Hf O Hf O Hf O O Hf O O Hf Hf O O Hf Hf O O Hf Hf O O O O Hf O O Hf O Hf O O Hf O O O O O O O Hf O O O O Hf Hf O O O O O Hf Hf O O O O O O O O Hf Hf O Lu O Sr O O O Sr Sr O Sr O O O Sr Sr Lu", "tags": "10110101010010101001100110010000001010010001110011011111001011010101111012222222211112211112212111111122111221212121221211121121221112221212222211111111111111111", "positions_angstrom": [[6.86, 0.335, 16.375], [0.029, 0.477, 6.166], [3.226, 2.154, 16.812], [1.905, 0.503, 9.867], [0.359, 4.674, 5.527], [0.562, 6.316, 11.277], [9.82, 3.483, 7.549], [3.526, 0.976, 17.969], [0.684, 6.24, 7.737], [5.487, 9.973, 16.338], [0.181, 1.954, 5.515], [3.672, 9.9, 7.818], [10.346, 7.339, 10.165], [10.15, 7.222, 5.538], [4.624, 3.872, 9.455], [7.643, 7.976, 5.616], [10.304, 6.108, 9.055], [6.54, 6.491, 7.414], [8.519, 3.264, 5.246], [5.853, 10.302, 9.196], [3.255, 6.034, 18.139], [5.299, 6.483, 8.426], [2.772, 0.63, 7.217], [2.233, 4.15, 12.418], [6.978, 9.956, 10.278], [7.267, 3.893, 7.468], [9.726, 9.904, 8.687], [3.028, 5.132, 11.461], [4.418, 3.445, 7.917], [9.18, 8.419, 6.042], [9.658, 9.838, 5.367], [4.358, 3.107, 6.347], [4.987, 6.878, 5.335], [2.139, 1.494, 8.445], [3.366, 5.892, 16.186], [1.559, 10.446, 6.374], [5.571, 7.02, 13.895], [0.732, 6.16, 6.106], [6.57, 6.749, 5.826], [4.952, 7.919, 9.233], [3.713, 6.039, 5.998], [9.44, 8.628, 7.661], [3.912, 6.239, 7.602], [5.322, 2.889, 10.452], [4.421, 9.478, 9.145], [3.49, 5.393, 14.473], [8.556, 4.02, 8.423], [9.779, 0.637, 7.611], [3.232, 3.401, 17.969], [5.977, 4.368, 13.789], [2.232, 6.563, 5.605], [1.613, 1.3, 11.184], [5.596, 5.287, 9.456], [6.511, 9.458, 11.645], [8.476, 3.328, 9.866], [2.225, 8.434, 15.14], [7.074, 5.351, 5.175], [8.817, 5.601, 8.746], [10.282, 5.767, 12.525], [9.993, 3.36, 5.938], [0.522, 5.076, 10.109], [3.282, 9.974, 10.223], [3.708, 4.437, 5.65], [0.653, 9.976, 9.453], [3.584, 1.677, 6.258], [2.184, 6.586, 11.423], [7.146, 3.866, 5.844], [3.223, 4.514, 9.983], [4.486, 5.609, 12.049], [8.466, 10.048, 9.73], [4.915, 5.58, 13.681], [5.812, 2.971, 5.613], [10.293, 3.386, 18.033], [1.471, 6.97, 23.768], [8.475, 6.97, 23.761], [4.974, 0.351, 22.29], [6.724, 3.016, 23.391], [8.474, 0.353, 22.292], [6.724, 4.486, 21.998], [10.226, 7.015, 21.805], [10.223, 3.015, 23.398], [8.157, 9.859, 16.415], [4.967, 9.851, 18.468], [8.442, 3.132, 19.702], [1.307, 9.734, 18.22], [6.725, 7.014, 21.805], [10.225, 4.487, 22.007], [4.994, 4.737, 18.547], [3.232, 8.907, 18.307], [4.967, 5.903, 20.172], [8.531, 9.801, 18.511], [8.474, 5.601, 22.288], [8.47, 4.163, 23.818], [1.395, 8.386, 19.846], [1.474, 5.603, 22.294], [8.478, 4.617, 18.224], [6.487, 3.423, 18.041], [8.487, 8.4, 20.031], [1.37, 4.704, 18.364], [3.193, 2.05, 19.758], [4.358, 2.381, 15.718], [8.428, 0.642, 20.124], [3.221, 1.767, 21.808], [3.223, 9.739, 22.007], [10.254, 2.028, 19.64], [1.554, 0.643, 20.013], [5.01, 0.63, 20.096], [1.472, 0.353, 22.294], [6.726, 1.763, 21.808], [6.759, 7.283, 19.767], [3.22, 7.018, 21.81], [10.174, 5.884, 18.16], [4.974, 5.602, 22.289], [6.744, 5.99, 18.191], [4.976, 6.968, 23.764], [6.806, 0.799, 18.032], [10.223, 9.738, 22.002], [4.975, 4.161, 23.816], [4.91, 3.192, 19.97], [6.725, 9.736, 22.001], [6.692, 2.081, 19.673], [10.175, 0.67, 18.145], [8.463, 5.858, 20.14], [1.473, 1.721, 23.769], [6.717, 8.704, 18.288], [10.171, 7.221, 19.699], [3.224, 3.015, 23.394], [1.508, 3.197, 19.847], [8.472, 9.412, 23.818], [1.471, 9.413, 23.819], [3.444, 7.515, 15.932], [1.483, 5.865, 20.09], [3.186, 7.391, 19.719], [3.223, 8.266, 23.395], [4.974, 9.41, 23.818], [1.474, 4.163, 23.821], [1.338, 7.293, 14.43], [8.474, 1.72, 23.768], [4.971, 8.397, 19.98], [4.973, 1.719, 23.763], [3.224, 4.488, 22.005], [10.223, 1.766, 21.811], [6.724, 8.264, 23.391], [10.223, 8.264, 23.391], [2.889, 9.478, 14.059], [1.176, 5.119, 14.17], [10.806, 3.104, 13.947], [9.823, 2.157, 15.906], [10.113, 8.604, 18.145], [1.5, 9.332, 16.293], [1.896, 5.113, 16.327], [4.206, 8.428, 12.458], [6.884, 4.288, 11.469], [4.883, 5.236, 16.476], [2.441, 1.535, 13.846], [7.182, 1.586, 15.437], [8.264, 4.281, 16.288], [1.798, 1.884, 16.181], [10.577, 3.107, 11.545], [6.425, 7.612, 16.064], [6.3, 3.492, 15.75]]}, "run_times": ["melt and quench of 2 cells with the learned potential PET-MAD, 64 runs (161 atoms): 2,335 to 5,266 s each on 4 vCPUs (AMD EPYC, Intel Xeon).", "r²SCAN relaxation, 128 runs (161 atoms): 110 to 1,275 s each on 16 vCPUs (AMD EPYC, Intel Xeon).", "HSE06 single point, 4 runs (161 atoms): 382 to 676 s each on 16 vCPUs (AMD EPYC)."]}